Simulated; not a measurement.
{"formula": "UZr2Se6", "space_group": "P-31m", "property": "band gap", "method": {"name": "HSE06, without phonons or spin–orbit coupling", "program": "dft", "known_error": "We have no test on such magnets, and in our tests on four magnetic dioxides of actinides HSE06 missed the measured gap by 0.3 eV on average."}, "notes": ["Whether the gap is direct is judged in the zone of the magnetic cell, which is twice as large as the crystal's primitive cell and folds its bands.", "Spin–orbit coupling, which is left out, splits a partly filled f shell, and may change this gap markedly.", "The remaining notes are on the crystal's structure and ground state.", "A partly filled 5f shell has several states in r²SCAN, and a calculation can end in one that is up to 0.1 eV per atom above the lowest, with another gap and another ranking of the magnetic orders.", "The ground state's moments on uranium are the spins alone, without the orbital moments that spin–orbit coupling brings. The real moments on uranium, and their order, may be quite different, or they may vanish.", "r²SCAN puts the filled 5f levels of uranium too high and the empty ones too low, so the real gap may be much wider than r²SCAN's.", "r²SCAN+rVV10 can choose the wrong magnetic order, or give one to a crystal that really has none."], "caution": "The crystal's structure or ground state is in some doubt; see the notes after the results.", "structure": {"cell": {"a": 6.794, "c": 6.157}, "sites": [["U", "1a", 0, 0, 0], ["Zr", "2c", "1/3", "2/3", 0], ["Se", "6k", 0.3464, 0, 0.2503]], "relaxed_in": "r²SCAN+rVV10", "starting_structure": "a calculated one from the Alexandria database"}, "values": {"band_gap_eV": 1.72, "gap_type": "indirect", "least_direct_gap_eV": 1.8, "band_gap_with_spin_orbit_eV": null}, "ground_state": {"method": "r²SCAN+rVV10", "program": "dft", "energy_above_hull_meV_per_atom": 35, "band_gap_eV": 0.3, "band_gap_with_spin_orbit_eV": 0.26, "magnetic_order": "antiferromagnetic"}, "notes_on_the_results": {"notes": ["HSE06 with spin–orbit coupling isn't set up here for magnets. The change that the coupling makes in r²SCAN+rVV10 would leave a gap of 1.68 eV, but what it does to this partly filled shell there needn't hold in HSE06.", "The remaining notes are on the crystal's structure and ground state.", "A distortion to a lower symmetry strains the crystal by up to 0.4% and shifts atoms by up to 0.03 Å, which is averaged out in the structure that is given.", "The ground state's band edges weren't searched for again with spin–orbit coupling, so its gap with that may be too wide."]}, "run_times": {"this_property": ["HSE06 single point with band energies, 2 runs (18 atoms, 18 k-points, bands at 15 k-points, spin-polarised): 82 min to 2.0 h each on 16 vCPUs (Intel Xeon).", "PBEsol+U single point, with its SCF unconverged (18 atoms, 9 k-points, spin-polarised): 46 s on 4 vCPUs (AMD EPYC).", "PBEsol+U single point, 2 runs (18 atoms, 9 k-points, spin-polarised): 10 s to 5.2 min each on 4 vCPUs (AMD EPYC).", "PBEsol+U search for the lowest filling of the orbitals (18 atoms, 9 k-points, spin-polarised, light settings): 3.8 min on 4 vCPUs (AMD EPYC).", "Together these used 55 vCPU-hours."]}}